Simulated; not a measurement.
{"formula": "Ra2MgRuO6", "space_group": "Fm-3m", "property": "optical response and colour of a metal", "method": {"name": "r²SCAN", "program": "dft", "known_error": "In our tests on 21 metals, its reflectance near 633 nm missed the measured one by 4 percentage points in the median, but by 19 to 28 in copper, TiN and AuAl₂, and in an earlier test by 38 in VN."}, "notes": ["The spectrum is that of independent particles, without local fields or spin–orbit coupling. The free electrons' damping isn't calculated, but taken as 0.1 eV. The transitions between bands are smeared by 0.1 eV, and their lifetimes, which would smooth peaks and dips, are left out.", "A reflectance is a flat surface's at normal incidence, and the colour is that of its mirror reflection in daylight. They and ε are means over polarisations. The film is free-standing and has that mean ε, and the sunlight is AM1.5G. The sphere is far smaller than the wavelength, and a value for a range is a mean over photon energy. The dip is the lowest clear local minimum from 390 to 750 nm, and its place is only rough.", "These are the figures of the magnetic order that is given, and can change much with that order. The plasma energy and colour can be far off if the moments are false. Its magnetic order, with its orbitals, has less symmetry than the structure, and so adds to any difference between polarisations. Domains, or warmth, would average that part out.", "The lowest plasmon is taken as the first energy at which ε₁ rises through zero with an ε₂ under 2, or under 5 if that zero is sharp. The strongest peak of energy loss can lie far higher.", "The remaining notes are on the crystal's structure and ground state.", "Nearly all the compounds of Ra from which the hull is built are copies of like elements' compounds, so a missing competing phase is likelier than usual.", "Without a U, r²SCAN can turn an insulating oxide or halide with moments into a metal.", "The magnetic orders were compared without spin–orbit coupling, which is strong on Ru, and can change which is lowest.", "r²SCAN can give a metal moments that are too large, or that the real one lacks, and can choose the wrong order."], "caution": "The crystal's structure or ground state is in some doubt; see the notes after the results.", "values": {"unscreened_plasma_energy_of_free_electrons_eV": 0.91, "polarisation_of_plasmon_and_onset": "in the direction in which the crystal conducts best", "lowest_plasmon_eV": 0.69, "interband_onset_eV": null, "width_of_clear_window_above_plasmon_eV": 0.22, "reflectance_percent": {"450 nm": 28, "550 nm": 28, "633 nm": 28, "650 nm": 28}, "permittivity_at_633_nm": {"ε1": 7.2, "ε2": 6.0}, "dip_in_reflectance": {"wavelength_nm": 490, "reflectance_percent": 23}, "interband_ε2": {"0.5 eV": 0.98, "0.75 eV": 0.31, "1 eV": 3.6, "1.25 eV": 7.0, "1.5 eV": 2.6, "2 eV": 6.2, "3 eV": 5.9, "5 eV": 1.8}, "colour_CIELAB": {"L*": 60, "a*": 1, "b*": 1, "C*": 2}, "sunlight_absorbed_by_an_opaque_piece_percent": 74, "daylight_through_a_10_nm_film_percent": 54, "width_of_hyperbolic_range_eV": null, "absorption_of_a_small_sphere_in_water_um2_per_um3": {"400 to 700 nm": 18, "700 to 1350 nm": 5.1}, "mean_interband_ε2_from_800_to_2500_nm": 3.1}, "structure": {"cell": {"a": 8.179}, "sites": [["Ra", "8c", 0.25, 0.25, 0.25], ["Mg", "4a", 0, 0, 0], ["Ru", "4b", 0.5, 0.5, 0.5], ["O", "24e", 0.2629, 0, 0]], "relaxed_in": "r²SCAN", "starting_structure": "a guess, made by putting other elements into another crystal's structure, with its cell estimated from like compounds, by learned potentials and a fit to DFT's volumes"}, "ground_state": {"method": "r²SCAN", "program": "dft", "energy_above_hull_meV_per_atom": 21, "magnetic_order": "antiferromagnetic"}, "notes_on_the_results": {"notes": ["The free electrons' plasma energy is 0.91 eV (1.1 at 36° from c, 1.1 at 42° from b and 0.2 at 55° from a). The plasmon is given for light polarised in the direction in which the crystal conducts best. With the transitions between bands, the lowest plasmon lies at 0.69 eV, where that polarisation's ε₁ rises through zero and ε₂, with the free electrons' part, is 0.42.", "Up to 8 eV, the mean ε₂ of the transitions between bands has local peaks of 7.8 at 1.2 eV, 6.1 at 2.2 eV, 3.5 at 5.8 eV and 4.7 at 6.9 eV. For light polarised in the direction in which the crystal conducts best, the ε₂ of the transitions between bands is already over 1 at 0.3 eV, the lowest energy that is looked at, so no onset is given. But it falls under 1 higher up. Counting only energies below 5 eV, it stays there longest from 3.56 eV, and that stretch ends at 4.71 eV. It stays under 1 from the plasmon up to 0.91 eV, which is a clear window of 0.22 eV.", "At 633 nm, depending on the polarisation, the reflectance runs from 23 to 31%, a contrast of 8 points.", "Between 0.5 and 5 eV, a small sphere of it in water absorbs with its most prominent peak at 0.61 eV, where its cross-section for each volume is 55 μm² per μm³ and ε is −3.3 + 0.75i for the polarisation that absorbs most. The sphere's plasmon needs ε₁ near −3.5 and a small ε₂.", "From 0.31 eV to 0.67 eV the crystal is hyperbolic: ε₁ is negative for one polarisation and positive for another, and in both larger in size than ε₂. The loss matters least at 0.56 eV, where ε is −6.1 + 1.2i at 35° from a and 10 + 0.05i at 55° from a. Its lower end is set by the negative ε₁, and just beyond it ε is −43 + 44i at 45° from b. Its upper end is set by the negative ε₁, and just beyond it ε is −0.41 + 0.44i at 42° from a.", "The order of its spins splits polarisations that the structure makes alike, so its contrast between polarisations and any hyperbolic range may owe something to that order, and aren't given as values.", "The remaining notes are on the crystal's structure and ground state.", "The Ru ions lie on a symmetry axis and, by a rough count from the net moment, may have their d level partly filled. Uniform strains that split it led to no clearly lower state, but no run started from a Jahn–Teller distortion that alternates from ion to ion. So r²SCAN could have missed a gap that needs such a distortion, or an order of the orbitals or charges."]}, "run_times": {"this_property": ["r²SCAN single point with independent-particle optics (20 atoms, 432 k-points, 115 empty bands, k·p interpolation between the k-points, spin-polarised): 3.5 h on 16 vCPUs (Intel Xeon)."]}}